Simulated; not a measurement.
{"material": "amorphous SiO₂/largely crystalline HfO₂ with an oxide layer of 75% Tb and 25% P", "family": "dipole layers between amorphous silica and largely crystalline hafnia", "design": {"dopant": "Tb", "codopant": "P", "share": 25}, "added_cations_1e14_per_cm2": {"P": 1.81, "Tb": 5.44}, "method": "Learned potentials made this structure. NEP89 quenched the two films, and PET-MAD relaxed them, and then, with every mass set to 25 u, melted the middle of the stack at 5000 K, held it at 3200 K for 4.5 ps, cooled it to 1400 K in 9 ps and then to 100 K, and relaxed it. r²SCAN in our DFT code at 500 eV (PAW, Γ point, dipole correction) then relaxed it for up to 12 steps, towards 0.12 eV/Å. Atoms tagged 0 stayed where the potentials put them, and those tagged 2 moved as one body. The undoped stacks' and crystalline oxides' values were calculated beforehand in our DFT code, with the same PAW files. A threshold shift is the vacuum step of a blank, which is the same stack with a layer of HfO₂, less this stack's. The learned potential is poor for open 4f shells, so it melted Y in place of Tb, and only the DFT relaxation tells the two apart. There Tb is trivalent, with its 4f electrons held in the core, so their levels are left out of the gap. In trials with P alone, no chain of bonds joined the silica to the hafnia in 3 of 16 cells. The shift of such a cell is that of two separate faces with the oxide between them, and not of a bonded gate stack.", "check_against_measurements": "This method missed its check: for six elements, differences between mean shifts were 0.32 V off, where 0.25 was allowed and predicting no change gives 0.44. That supports a large change's direction, and not its size. The other quantities are unchecked. No measured shift was compared for P. No measured shift was compared for Tb.", "limits": "There is no silicon channel, gate metal or fixed charge, and the layer was put at the interface by hand. The potentials have no explicit long-range electrostatics. PET-MAD's energies favour large dipoles more than r²SCAN's do, so it probably exaggerates differences between layers. The slab's free faces can set its gap. The melt's height is fixed by an assumed volume for each oxide, which the added thickness mostly repeats.", "note": "This is one small glass. Its step scatters from glass to glass by 0.6 to 1.2 V, depending on the layer, so only the mean of many is a prediction. A state's shares are as our DFT code divides it among the atoms, and another division would give other shares.", "caution": "Some of these results are doubtful; see the notes after them.", "zero_of_the_shifts": "The blank only adds HfO₂ to HfO₂, which should shift nothing, yet its vacuum step lies 0.26 ± 0.05 V from that of the stack with no layer, for an unknown cause. So the zero of these shifts is unsure by about that much, and those from the blank were mostly more negative than the measured ones.", "threshold_shift_of_all_cells_V": {"mean": -0.314, "standard_error": 0.079, "cells": 126, "mean_from_the_stack_with_no_layer": -0.048}, "r2SCAN": {"vacuum_step_hafnia_less_silica_eV": -1.292, "slab_gap_eV": 3.86, "highest_filled_state_shares": {"Si": 0.03, "O": 0.95, "Hf": 0.0, "Tb": 0.01, "P": 0.0}, "lowest_empty_state_shares": {"Si": 0.0, "O": 0.39, "Hf": 0.6, "Tb": 0.0, "P": 0.0}, "threshold_shift_V": -0.573, "largest_force_left_eV_per_angstrom": 0.076, "dopants": {"P": {"effective_coordination_number": 3.96, "oxygen_bond_angstrom": 1.538, "share_of_its_oxygens_on_Si": 0.12, "share_of_its_oxygens_on_Hf": 0.62}, "Tb": {"effective_coordination_number": 5.36, "oxygen_bond_angstrom": 2.272, "share_of_its_oxygens_on_Si": 0.5, "share_of_its_oxygens_on_Hf": 0.46}}, "Si_O_Si_bridges": 41, "oxygens_on_one_Si": 14, "O_O_bonds": 0}, "structure_from_the_learned_potentials": {"cell_angstrom": [10.5, 10.5, 30.0], "elements": "Si O O O O Si O Si O O O O O O O O Si O O O O Si Si O Si Si Si Si O O O O O O O O O Si O O O Si Si O O O Si O Si Si Si Si O O Si O O O O O O O Si Si O O Si Si O Si O O O O O O O Hf O O O O O O Hf Hf Hf Hf Hf Hf Hf O O Hf Hf Hf Hf Hf Hf Hf Hf Hf Hf O O O O O Hf O O O Hf O O Hf O O O O O O O O O O O O O Hf O O Hf O O O O O Hf O O O O O O O O O Tb Tb O O Tb O O Tb O P Tb O P O O O O Tb", "tags": "0000011001100101111111111000100010000001101111100111010010010100111111102211121211121211122221211111122122122111212211122212221222112222111221121111111111111111111111", "positions_angstrom": [[9.438, 1.567, 7.613], [3.667, 6.087, 7.772], [10.252, 8.343, 5.992], [7.912, 2.169, 7.766], [0.241, 3.894, 8.894], [8.66, 8.462, 16.147], [9.98, 2.091, 14.582], [0.986, 3.529, 7.521], [6.335, 0.138, 7.527], [6.93, 5.689, 14.619], [5.226, 1.032, 11.971], [3.45, 8.221, 9.296], [4.907, 9.695, 5.636], [10.281, 0.737, 11.572], [9.073, 8.654, 8.492], [3.391, 5.449, 11.641], [2.078, 6.372, 11.776], [7.489, 2.265, 11.626], [1.275, 6.107, 10.353], [5.099, 3.483, 10.891], [4.7, 9.604, 13.665], [6.229, 7.705, 10.974], [5.383, 5.196, 14.614], [9.326, 9.902, 15.86], [10.483, 5.17, 9.91], [6.342, 1.71, 7.883], [2.511, 9.424, 8.706], [1.383, 8.343, 6.196], [9.532, 4.392, 13.993], [2.467, 2.821, 7.643], [5.47, 8.047, 7.576], [5.261, 2.635, 7.067], [4.297, 6.367, 14.803], [9.355, 0.16, 6.832], [1.267, 4.969, 6.847], [10.402, 2.577, 6.757], [9.43, 6.233, 9.233], [3.481, 10.419, 6.047], [10.253, 1.352, 9.007], [1.83, 10.301, 9.906], [5.476, 6.721, 9.832], [2.72, 5.62, 6.526], [4.168, 4.098, 12.054], [9.851, 4.662, 11.343], [5.978, 1.661, 9.456], [5.411, 9.054, 10.985], [2.95, 2.031, 13.829], [7.583, 8.795, 6.247], [6.082, 9.27, 6.712], [6.036, 2.15, 10.992], [5.419, 0.555, 13.578], [9.194, 7.812, 9.799], [2.229, 6.995, 5.762], [7.996, 8.757, 17.708], [9.071, 9.065, 6.903], [2.196, 9.582, 5.477], [10.243, 8.938, 10.461], [1.453, 8.596, 7.802], [3.56, 4.339, 5.859], [7.808, 7.825, 10.583], [3.37, 10.364, 7.688], [6.393, 7.17, 12.543], [4.518, 7.212, 8.585], [3.714, 2.834, 6.546], [8.928, 6.608, 12.984], [7.769, 8.073, 14.838], [9.976, 5.39, 12.802], [7.495, 6.907, 13.717], [2.476, 0.6, 13.258], [0.133, 0.092, 10.187], [3.082, 2.999, 12.497], [3.457, 1.497, 5.616], [0.262, 9.787, 22.496], [3.766, 2.013, 22.704], [7.188, 7.08, 19.667], [2.482, 5.827, 20.616], [5.63, 3.448, 20.913], [7.265, 0.541, 24.085], [5.038, 5.727, 20.032], [7.261, 9.786, 22.498], [2.357, 2.971, 14.988], [5.146, 8.507, 20.865], [1.9, 3.387, 20.889], [5.513, 6.947, 24.516], [3.691, 7.304, 20.022], [3.764, 0.539, 24.084], [0.254, 9.656, 20.348], [6.289, 2.124, 19.466], [1.373, 7.697, 17.405], [2.013, 8.378, 22.981], [9.014, 3.131, 23.0], [9.012, 4.505, 24.47], [2.014, 1.691, 24.52], [3.72, 0.089, 20.523], [5.514, 8.377, 22.98], [8.942, 6.928, 18.672], [8.982, 3.352, 18.0], [7.127, 5.157, 20.346], [1.666, 2.274, 18.96], [3.754, 4.121, 20.176], [9.278, 0.188, 17.742], [7.262, 5.797, 24.095], [3.763, 5.798, 24.094], [10.44, 1.746, 17.818], [9.012, 6.946, 24.516], [5.512, 9.752, 24.448], [0.086, 3.72, 19.195], [2.011, 4.505, 24.469], [5.514, 3.129, 23.001], [9.231, 8.363, 20.837], [2.72, 3.963, 18.362], [8.227, 3.275, 15.902], [0.263, 5.797, 24.094], [3.072, 7.076, 18.187], [3.761, 4.537, 22.515], [0.264, 0.541, 24.084], [7.94, 3.276, 19.835], [5.486, 3.102, 18.069], [1.64, 0.682, 20.284], [0.262, 4.539, 22.514], [5.513, 4.506, 24.469], [7.264, 4.539, 22.514], [2.153, 8.62, 20.82], [0.264, 2.016, 22.705], [9.016, 9.75, 24.449], [2.012, 6.947, 24.514], [7.686, 1.558, 17.829], [3.763, 7.261, 22.699], [0.262, 7.26, 22.697], [9.014, 8.376, 22.981], [9.104, 5.649, 20.604], [3.684, 9.672, 18.728], [2.015, 3.13, 23.0], [9.014, 1.689, 24.522], [7.263, 7.26, 22.698], [7.265, 2.015, 22.706], [0.448, 6.565, 18.907], [3.78, 1.984, 19.825], [0.569, 5.148, 20.461], [5.516, 1.69, 24.523], [2.014, 9.752, 24.449], [8.16, 5.204, 18.147], [5.76, 0.391, 20.264], [3.758, 9.786, 22.496], [5.226, 4.422, 13.213], [2.537, 1.062, 17.51], [1.824, 6.76, 15.749], [9.05, 0.162, 19.774], [3.197, 8.113, 14.55], [7.207, 9.211, 20.187], [4.538, 1.702, 14.382], [0.33, 9.303, 18.339], [3.539, 9.836, 11.683], [10.483, 4.01, 16.329], [4.987, 4.166, 15.783], [8.77, 1.241, 12.977], [1.016, 5.872, 12.934], [3.484, 10.384, 17.333], [5.989, 2.225, 16.158], [6.898, 0.776, 14.16], [9.626, 3.419, 15.213], [2.56, 7.852, 12.287], [4.839, 0.303, 16.802], [9.705, 7.315, 16.672], [2.76, 9.288, 16.471], [2.757, 4.667, 16.212]]}, "structure_after_r2SCAN": {"cell_angstrom": [10.5, 10.5, 30.0], "elements": "Si O O O O Si O Si O O O O O O O O Si O O O O Si Si O Si Si Si Si O O O O O O O O O Si O O O Si Si O O O Si O Si Si Si Si O O Si O O O O O O O Si Si O O Si Si O Si O O O O O O O Hf O O O O O O Hf Hf Hf Hf Hf Hf Hf O O Hf Hf Hf Hf Hf Hf Hf Hf Hf Hf O O O O O Hf O O O Hf O O Hf O O O O O O O O O O O O O Hf O O Hf O O O O O Hf O O O O O O O O O Tb Tb O O Tb O O Tb O P Tb O P O O O O Tb", "tags": "0000011001100101111111111000100010000001101111100111010010010100111111102211121211121211122221211111122122122111212211122212221222112222111221121111111111111111111111", "positions_angstrom": [[9.438, 1.567, 7.613], [3.667, 6.087, 7.772], [10.252, 8.343, 5.992], [7.912, 2.169, 7.766], [0.241, 3.894, 8.894], [8.596, 8.254, 16.067], [9.982, 1.964, 14.517], [0.986, 3.529, 7.521], [6.335, 0.138, 7.527], [6.935, 5.501, 14.545], [5.184, 0.955, 11.941], [3.45, 8.221, 9.296], [4.907, 9.695, 5.636], [10.248, 0.716, 11.553], [9.073, 8.654, 8.492], [3.386, 5.376, 11.618], [2.06, 6.278, 11.729], [7.454, 2.192, 11.659], [1.274, 6.056, 10.307], [5.075, 3.407, 10.857], [4.626, 9.499, 13.603], [6.228, 7.643, 10.953], [5.387, 5.023, 14.592], [9.293, 9.671, 15.735], [10.459, 5.151, 9.894], [6.342, 1.71, 7.883], [2.511, 9.424, 8.706], [1.383, 8.343, 6.196], [9.521, 4.264, 13.928], [2.467, 2.821, 7.643], [5.47, 8.047, 7.576], [5.261, 2.635, 7.067], [4.302, 6.192, 14.8], [9.355, 0.16, 6.832], [1.267, 4.969, 6.847], [10.402, 2.577, 6.757], [9.43, 6.233, 9.233], [3.481, 10.419, 6.047], [10.253, 1.352, 9.007], [1.813, 10.301, 9.885], [5.473, 6.679, 9.805], [2.72, 5.62, 6.526], [4.126, 3.998, 12.014], [9.816, 4.616, 11.3], [5.986, 1.612, 9.451], [5.43, 8.998, 10.986], [2.875, 1.942, 13.757], [7.583, 8.795, 6.247], [6.082, 9.27, 6.712], [6.015, 2.079, 10.992], [5.342, 0.449, 13.539], [9.194, 7.803, 9.796], [2.229, 6.995, 5.762], [7.96, 8.56, 17.621], [9.071, 9.065, 6.903], [2.196, 9.582, 5.477], [10.255, 8.917, 10.455], [1.453, 8.596, 7.802], [3.56, 4.339, 5.859], [7.81, 7.807, 10.586], [3.37, 10.364, 7.688], [6.363, 7.022, 12.488], [4.518, 7.212, 8.585], [3.714, 2.834, 6.546], [8.916, 6.517, 12.974], [7.638, 7.917, 14.798], [9.958, 5.298, 12.77], [7.454, 6.755, 13.664], [2.406, 0.52, 13.166], [0.124, 0.081, 10.173], [3.018, 2.916, 12.427], [3.457, 1.497, 5.616], [0.241, 9.491, 22.312], [3.746, 1.717, 22.52], [7.141, 6.819, 19.534], [2.481, 5.561, 20.44], [5.622, 3.164, 20.759], [7.244, 0.245, 23.901], [5.018, 5.45, 19.835], [7.24, 9.49, 22.314], [2.29, 2.889, 14.91], [5.118, 8.219, 20.683], [1.888, 3.127, 20.716], [5.492, 6.651, 24.332], [3.676, 7.021, 19.823], [3.744, 0.243, 23.9], [0.247, 9.397, 20.18], [6.341, 1.843, 19.364], [1.332, 7.476, 17.264], [1.992, 8.082, 22.797], [8.993, 2.835, 22.816], [8.991, 4.209, 24.286], [1.994, 1.395, 24.336], [3.68, -0.167, 20.372], [5.493, 8.081, 22.796], [8.917, 6.69, 18.587], [8.965, 3.128, 17.892], [7.11, 4.888, 20.16], [1.639, 2.031, 18.808], [3.762, 3.831, 19.987], [9.266, -0.025, 17.608], [7.242, 5.501, 23.911], [3.742, 5.502, 23.91], [10.416, 1.527, 17.656], [8.992, 6.65, 24.332], [5.491, 9.456, 24.264], [0.077, 3.495, 19.048], [1.99, 4.209, 24.285], [5.494, 2.833, 22.817], [9.213, 8.08, 20.625], [2.703, 3.703, 18.207], [8.182, 3.096, 15.79], [0.242, 5.501, 23.91], [3.038, 6.764, 17.976], [3.741, 4.241, 22.331], [0.244, 0.245, 23.9], [7.989, 2.986, 19.76], [5.496, 2.903, 18.054], [1.594, 0.428, 20.132], [0.242, 4.243, 22.33], [5.492, 4.21, 24.285], [7.243, 4.243, 22.33], [2.126, 8.337, 20.638], [0.243, 1.72, 22.521], [8.996, 9.454, 24.265], [1.991, 6.651, 24.33], [7.664, 1.326, 17.699], [3.743, 6.965, 22.515], [0.242, 6.964, 22.513], [8.993, 8.08, 22.797], [9.088, 5.409, 20.453], [3.645, 9.414, 18.581], [1.995, 2.834, 22.816], [8.994, 1.393, 24.338], [7.242, 6.964, 22.514], [7.245, 1.719, 22.522], [0.433, 6.344, 18.773], [3.722, 1.708, 19.662], [0.564, 4.906, 20.311], [5.496, 1.394, 24.339], [1.994, 9.456, 24.265], [8.095, 4.952, 18.083], [5.713, 0.146, 20.168], [3.738, 9.49, 22.312], [5.173, 4.266, 13.195], [2.498, 0.817, 17.359], [1.743, 6.596, 15.586], [9.046, -0.07, 19.638], [3.175, 7.926, 14.441], [7.175, 8.959, 20.0], [4.45, 1.591, 14.33], [0.326, 9.09, 18.168], [3.487, 9.757, 11.631], [10.41, 3.872, 16.277], [5.008, 4.001, 15.766], [8.711, 1.072, 12.986], [1.002, 5.773, 12.884], [3.456, 10.152, 17.2], [5.962, 2.03, 16.084], [6.807, 0.642, 14.158], [9.592, 3.284, 15.138], [2.525, 7.763, 12.217], [4.814, 0.073, 16.685], [9.626, 7.085, 16.562], [2.73, 9.062, 16.341], [2.785, 4.574, 16.15]]}, "notes_on_the_results": {"known_limit": "Where our DFT code holds a lanthanide's 4f shell in the core, it uses pslibrary's PAW files with an added f projector. That projector was set by agreement with VASP, so a repeat in VASP isn't wholly independent. "}, "run_times": ["melt and quench of 2 cells with the learned potential PET-MAD, 64 runs (166 atoms): 2,420 to 5,360 s each on 4 vCPUs (AMD EPYC, Intel Xeon).", "r²SCAN relaxation in our DFT code, 128 runs (166 atoms): 146 to 1,028 s each on 16 vCPUs (AMD EPYC, Intel Xeon).", "HSE06 single point in our DFT code, 4 runs (166 atoms): 544 to 955 s each on 16 vCPUs (AMD EPYC, Intel Xeon)."]}